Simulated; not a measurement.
{"formula": "Ba2GeO2Te2", "space_group": "P2_1/m", "property": "refractive index and optical absorption", "method": {"name": "r²SCAN+rVV10 by independent particles, moved to HSE06's gap, without excitons, local fields, phonons or spin–orbit coupling", "program": "dft", "known_error": "In our tests on 54 crystals with direct gaps over 1.2 eV, it missed the refractive index measured below the gap by 3% on average, while Abbe numbers were about a quarter too high, and absorption near the edge was often only half the measured."}, "notes": ["If p, d or f levels of Te form a band edge, spin–orbit coupling mixes them, which can brighten a weak or forbidden transition, though not one that parity forbids, and can shrink the spread between polarisations.", "The onsets share the error of HSE06's gap. In our tests on 150 semiconductors to which it gave 1 to 4 eV, HSE06 missed the measured gap by 0.3 eV on average, and was up to about 1 eV too narrow in ionic ones.", "Coordinates of k are in the reciprocal axes of the conventional cell.", "The remaining notes are on the crystal's structure and ground state.", "Without spin–orbit coupling, a narrow gap in r²SCAN+rVV10 of a compound of Sb, Te, Hg or Tl can be too wide as well as too narrow.", "With spin–orbit coupling a gap in r²SCAN+rVV10 is usually too narrow, so it needn't be nearer the real one than the gap without."], "caution": "Some of these results are doubtful; see the notes after them.", "values": {"refractive_index_at_long_wavelengths": 2.47, "electronic_permittivity": 6.08, "refractive_index_at_589_nm": 2.76, "refractive_index_at_589_nm_by_polarisation": {"along b": 2.39, "perpendicular to the bc plane": 2.45, "along c": 3.33}, "birefringence_at_long_wavelengths": 0.517, "birefringence_at_589_nm": 0.945, "abbe_number": null, "onset_of_direct_absorption_at_1_per_μm_eV": 2.44, "onset_above_band_gap_eV": 0.78, "onset_of_direct_absorption_at_10_per_μm_eV": 2.7, "direct_absorption_at_589_nm_per_μm": 0.014, "efficiency_of_an_ideal_solar_cell_0.5_μm_thick_by_direct_absorption_percent": 10.5}, "structure": {"cell": {"a": 7.107, "b": 6.452, "c": 8.261, "beta": 106.4}, "sites": [["Ba", "2e", 0.1547, 0.25, 0.0544], ["Ba", "2e", 0.1742, 0.25, 0.54], ["Ge", "2e", 0.7784, 0.25, 0.6922], ["O", "4f", 0.0577, 0.5331, 0.2697], ["Te", "2e", 0.6113, 0.25, 0.3763], ["Te", "2e", 0.6178, 0.25, 0.9305]], "relaxed_in": "r²SCAN+rVV10", "starting_structure": "a calculated one from the Open Quantum Materials Database"}, "ground_state": {"method": "r²SCAN+rVV10", "program": "dft", "energy_above_hull_meV_per_atom": 82, "magnetic_order": "none"}, "notes_on_the_results": {"notes": ["Every transition is moved up by 0.47 eV, which makes the least direct gap 1.69 eV, as in HSE06. The band gap in HSE06 is 1.66 eV, and without phonons nothing is absorbed between the two.", "The transition across r²SCAN+rVV10's least direct gap, at the zone-boundary point k = (0.5, 0, 0), is forbidden or nearly so: its Kane energy 2|p|²/m is under 0.01 eV. The first transition at that point whose mean Kane energy is 1 eV or more lies 0.78 eV higher.", "Direct absorption that is under 1 per μm, but can still matter in a thick piece, begins at the least direct gap of 1.69 eV.", "Some polarisation reaches 1 per μm at 2.25 eV, and at 2.82 eV all of them do, a spread of 0.57 eV. The first polarisation lies at 11° from c and the last along b, 90° apart.", "Up to 9 eV, the mean ε₂, smoothed by 0.1 eV, has peaks of 6.2 at 3.0 eV and 8.8 at 6.0 eV.", "Light of 589 nm lies above the direct gap, so the index there is the real part of a complex one, which we haven't tested and which can change fast with the wavelength. The mean index rises by 0.4522 from 656 to 486 nm, for an Abbe number of 3.9, which doesn't count, since the crystal absorbs at or near those wavelengths.", "Sunlight (AM1.5G) offers 23.6 mA/cm² above the band gap of 1.66 eV, of which a film 500 nm thick on a mirror, with no reflection at its front, absorbs 8.6. With only the radiative loss of a perfect absorber with that gap, a film's efficiency would be 10.5%.", "Spin–orbit coupling, which is left out, narrows the least direct gap by 0.09 eV, and may move the onsets by as much."]}, "run_times": {"this_property": ["HSE06 single point with band energies (14 atoms, 48 k-points, bands at 3 k-points): 29 s on 16 vCPUs (AMD EPYC).", "r²SCAN+rVV10 single point with independent-particle optics (14 atoms, 48 k-points, 164 bands, k·p interpolation between the k-points): 2.0 min on 4 vCPUs (AMD EPYC).", "r²SCAN+rVV10 single point with independent-particle optics (14 atoms, 48 k-points, 1 k-point for the optics, 42 empty bands): 49 s on 4 vCPUs (AMD EPYC).", "Together these used 19 vCPU-minutes."]}}